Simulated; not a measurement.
{"material": "amorphous Cu₇₁Zr₂₉", "nominal_atomic_percent": {"Cu": 71.0, "Zr": 29.0}, "how_its_cells_were_made": "The learned potential PET-MAD-S 1.6 cooled 6 melts of about 100 atoms (starting temperature 1700 to 2000 K) at 13 to 16 K/ps, with its pressure corrected to DFT's, to 45% of their starting temperature, and then to 300 K in a few ps. VASP, in r²SCAN at one k-point, without spin, then relaxed each glass's atoms and volume at 0 K. So fast a quench leaves more disorder than a real glass has, and the composition may really crystallise or unmix.", "cell": "Number 5 of 6. One cell's values scatter about the glass's.", "atoms_in_the_cell": {"Cu": 70, "Zr": 29}, "structure": {"method": "A learned potential's quench, relaxed in r²SCAN by VASP.", "cubic_cell_side_angstrom": 11.389, "positions_angstrom": {"Cu": [[2.42, 3.19, 7.8], [9.21, 5.92, 6.61], [5.43, 11.07, 8.27], [2.02, 10.92, 0.47], [3.31, 3.08, 10.22], [6.02, 5.61, 1.31], [4.14, 0.67, 10.38], [0.21, 9.32, 1.58], [8.82, 1.88, 6.54], [2.54, 7.73, 8.45], [0.45, 6.09, 5.04], [6.31, 8.04, 0.78], [6.01, 8.95, 7.17], [3.76, 0.98, 6.96], [9.71, 9.82, 5.49], [7.53, 4.24, 6.32], [4.35, 8.51, 4.68], [8.51, 8.36, 7.22], [7.91, 2.89, 4.29], [7.2, 6.36, 8.18], [0.03, 8.6, 4.07], [10.08, 5.27, 11.27], [4.06, 6.99, 0.54], [11.31, 3.59, 1.41], [10.5, 7.7, 0.03], [1.71, 1.19, 5.94], [5.68, 3.21, 1.55], [7.92, 7.94, 10.1], [2.79, 5.76, 9.98], [1.07, 9.6, 8.46], [9.95, 2.06, 3.01], [11.34, 10.43, 10.42], [8.79, 0.51, 10.38], [1.0, 5.94, 0.55], [7.47, 1.14, 8.47], [0.71, 10.3, 5.92], [1.41, 3.79, 5.7], [7.31, 9.16, 4.91], [9.56, 6.32, 8.99], [7.23, 7.24, 3.1], [7.81, 10.0, 8.87], [4.01, 9.46, 0.76], [10.94, 1.52, 9.87], [5.9, 1.61, 3.52], [10.94, 10.98, 3.49], [3.52, 9.88, 9.58], [9.27, 7.53, 4.78], [9.07, 9.76, 11.34], [1.7, 1.98, 0.39], [9.36, 2.78, 11.28], [4.85, 6.92, 2.92], [2.1, 5.77, 7.29], [8.44, 5.38, 4.2], [10.12, 8.75, 9.2], [4.97, 4.84, 10.47], [3.75, 0.84, 4.42], [5.44, 10.78, 5.42], [0.47, 6.57, 9.41], [1.31, 4.68, 3.17], [10.8, 1.03, 5.35], [4.81, 2.19, 8.62], [0.01, 2.35, 7.43], [3.74, 3.07, 5.66], [3.68, 3.07, 3.28], [8.42, 6.9, 1.04], [7.57, 10.88, 6.67], [2.02, 8.03, 5.42], [6.74, 3.64, 8.52], [4.2, 7.29, 6.81], [11.31, 4.95, 7.44]], "Zr": [[5.8, 4.45, 3.87], [1.75, 8.33, 10.92], [10.81, 0.6, 1.0], [6.58, 2.26, 10.71], [8.94, 9.29, 2.54], [3.27, 9.89, 6.8], [3.19, 5.67, 4.83], [2.21, 7.54, 2.63], [7.6, 0.75, 1.58], [9.32, 3.52, 8.63], [7.5, 5.29, 10.55], [1.88, 0.75, 9.01], [10.27, 3.77, 5.13], [0.78, 3.89, 10.01], [8.28, 0.35, 4.28], [11.2, 7.82, 6.92], [10.14, 11.24, 7.88], [4.63, 4.81, 7.69], [4.12, 0.98, 1.54], [10.62, 6.33, 2.59], [6.12, 1.94, 6.22], [5.18, 7.68, 9.53], [1.3, 1.96, 3.31], [8.48, 4.09, 1.93], [6.26, 10.48, 10.93], [6.55, 6.7, 5.66], [3.2, 4.53, 1.14], [5.69, 9.91, 2.83], [2.3, 10.33, 3.31]]}}, "density": {"method": "The volume that VASP's r²SCAN gave after the learned potential's quench.", "known_error": "Against 31 measured amorphous metals it was 3% high on average, and its root-mean-square error in a change was 9%.", "g_per_cm3": 7.97}, "resistivity": {"method": "Calculated by the Kubo–Greenwood formula, in r²SCAN without spin, by our plane-wave PAW DFT code, at 500 eV on a shifted 3×3×3 mesh. The formula's delta function is broadened to a half-width of 0.1 eV at 1/e of its height. The conductivity is averaged over the axes. The structure is VASP's relaxed one, with no thermal motion, so the temperature enters only by the Fermi function. Spin–orbit coupling, localisation beyond the cell, and a real sample's impurities, voids and surfaces are left out.", "known_error": "It narrowly missed our bar on 93 measured amorphous metals with under 40% of Mn, Fe and Co. It was about 10% low on average, and the root-mean-square error of the logarithm was 26% (32% among films), against 53% for one constant. By a split made afterwards, the 71 that are based on transition metals give 21% against 28%, with 83% of clearly different pairs in the right order, where our bar is 85%. All ten that measure over 300 µΩ cm came out at 0.4 to 0.7 of that. Only one of the 93 held nitrogen, and none was a boride or phosphide of an early transition metal.", "cautions": ["Some of these results are doubtful; see the notes after them."], "at_300_k_microohm_cm": 144.0, "at_other_broadenings_microohm_cm": {"0.05 eV": 143.0, "0.2 eV": 152.0, "0.4 eV": 150.0}, "notes_on_the_results": {"cautions": ["In this cell, the program found no broadening at which the conductivity is level at 300 K.", "Among the checked alloys that were calculated at 100 to 200 µΩ cm, one constant did as well as this method (22%), so a small difference from another such alloy may not be real."]}}, "density_of_states": {"method": "Our sums over the same levels, in r²SCAN without spin, by our plane-wave PAW DFT code, each broadened by exp(−x²/s²) with s = 0.15 eV, and counting both spins.", "known_error": "It wasn't checked against measurements. A measured Sommerfeld coefficient is larger than the bare one, by the electrons' coupling to vibrations and spins.", "at_the_fermi_level_per_ev_and_atom": 0.63}, "run_times": ["r²SCAN ground state and Kubo–Greenwood sums in our DFT code (99 atoms): 272 s on 16 vCPUs (AMD EPYC)."]}